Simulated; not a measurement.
{"formula": "MgZn2N2", "space_group": "P-3m1", "property": "self-trapping of a carrier as a small polaron", "of": {"carrier": "hole"}, "method": {"name": "r²SCAN supercell at one k-point, searched from several distortions in PBEsol, with the carrier's self-interaction avoided by taking its energy from an orbital of the distorted, neutral cell and its forces from a run with a twentieth of it", "program": "VASP 6.6.1, with our DFT code for the permittivities", "known_error": "In 34 cases in oxides and halides, of which only three were free holes, it agreed with measurement on whether a carrier traps itself."}, "notes": ["A starting distortion around a single atom was calculated for N and Zn, and for no other element. The valence-band top is mixed with Zn's 3d levels, which r²SCAN puts too high. That favours a free hole, so a hole that would trap itself may have been missed."], "structure": {"cell": {"a": 3.309, "c": 5.73}, "sites": [["Mg", "1a", 0, 0, 0], ["Zn", "2d", "1/3", "2/3", 0.3476], ["N", "2d", "1/3", "2/3", 0.7665]], "relaxed_in": "r²SCAN", "starting_structure": "a calculated one from the Alexandria database"}, "values": {"trapping_energy_eV": 0.0}, "ground_state": {"method": "r²SCAN", "program": "our DFT code", "energy_above_hull_meV_per_atom": 30, "magnetic_order": "none"}, "notes_on_the_results": {"notes": ["The supercell has 90 atoms, and its images lie 9.9 Å apart. In that cell, at one mean-value k-point, away from Γ, VASP relaxed two starting distortions with PBEsol, in which none bound the hole, and then the likeliest of them with r²SCAN. In r²SCAN, at that k-point, the undistorted cell's highest filled orbital is 71% on N and 29% on Zn, counting only what lies within spheres about the atoms.", "No self-trapped hole was found. From the likeliest starting structure it spread too far to count as localised in both functionals, even when the forces that it exerts on the atoms were artificially increased. So the trapping energy is given as 0. A large polaron, wider than the cell, isn't ruled out.", "The remaining notes are on the crystal's structure and ground state.", "At its size, the gap in r²SCAN is typically 20 to 40% too narrow, by our tests, and can be under half the real one."]}, "run_times": {"this_property": ["Our DFT code, r²SCAN single point (5 atoms, 196 k-points): 4 s on 4 vCPUs (AMD EPYC).", "Our DFT code, r²SCAN DFPT Γ-point phonons, permittivity and Born charges with their ground state (5 atoms, 847 k-points, further k-points of its own for the field's response): 34 s on 4 vCPUs (Intel Xeon 6975P-C).", "pydefect, finite-size charge corrections: 2 s on 4 vCPUs (AMD EPYC)."]}}